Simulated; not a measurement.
{"material": "amorphous Sb₅₉Si₈Te₂₈Se₅", "nominal_atomic_percent": {"Sb": 59.0, "Se": 5.0, "Si": 8.0, "Te": 28.0}, "how_its_cells_were_made": "A learned potential (a NEP) cooled 6 melts of about 100 atoms (starting temperature 1200 K) at 0.7 to 2.1 K/ps, under 0.3 GPa, and another, PET-MAD, annealed them. VASP, in r²SCAN+rVV10 without spin, then relaxed each glass's atoms and volume at 0 K. The melts were cooled under a load, which was chosen to bring six trial glasses near their measured densities. So fast a quench leaves more disorder than a real glass has, and the composition may really crystallise or unmix.", "cells": 6, "density": {"method": "The volume that VASP's r²SCAN+rVV10 gave after the learned potential's quench.", "known_error": "It was about 4% under the measured density in 32 chalcogenide glasses and films.", "g_per_cm3": 5.68}, "thermal_conductivity": {"method": "Calculated by the harmonic theory of Allen and Feldman, in r²SCAN+rVV10 without spin, by our plane-wave PAW DFT code. That relaxed each cell's atoms again at its volume, to 0.003 eV/Å, and found its force constants by perturbation theory, at 300 eV and Γ. They were interpolated to 4×4×4 wavevectors, with the long-ranged forces of the Born charges. Those forces are left out in cells 1, 2, 5 and 6, where the filled and empty levels at that k-point, which may be a defect's, lie within 0.5 eV, and the levels there are smeared by 0.05 eV. A mode's diffusivity sums its couplings to the others by the heat flux, and we gave that sum's delta function a Gaussian's standard deviation of 0.3 to 0.32 meV, which is four spacings of the lower half of the modes. The modes have Bose–Einstein statistics, and the structure is frozen at every temperature. Anharmonicity, the long free paths of sound waves, any electrons' heat and a film's interfaces are left out.", "known_error": "It usually reads low, and it failed its check on changes. For about 35 chalcogenide glasses and films at room temperature, it gave a median of about 0.75 of the measured value, and 0.6 to 1.15 for eight in ten. Most bulk selenides read about 0.7, as did Ge₂Sb₂Te₅, the best-measured film, while one laboratory's films and two Te-rich glasses mostly read high. It followed the changes among bulk Ge–Ga–Se glasses, but among like tellurides it did worse than assuming none. Other temperatures are unchecked, and many such glasses soften or crystallise below 600 K.", "numerical_tests": "In tests on about ten chalcogenide cells, another k-point moved the value at 300 K by up to 4%, and the recommended 500 eV by about 1% at most. Leaving out the Born charges' forces lowered it by 2 to 6%. VASP's force constants, with our own sum, gave 7% more in one cell. Twice the atoms moved GeSe₂'s by −1 ± 3%.", "cautions": ["Some of these results are doubtful; see the notes after them."], "at_300_k_w_per_m_k": 0.147, "its_standard_error_over_the_cells": 0.004, "by_cell_at_300_k_w_per_m_k": {"1": 0.13, "2": 0.155, "3": 0.148, "4": 0.144, "5": 0.147, "6": 0.156}, "thermal_diffusivity_at_300_k_mm2_per_s": 0.122, "by_temperature_w_per_m_k": {"100 K": 0.138, "150 K": 0.143, "200 K": 0.145, "250 K": 0.146, "300 K": 0.147, "400 K": 0.147, "500 K": 0.147, "600 K": 0.148}, "notes_on_the_results": {"cautions": ["In cells 1 and 2, some interpolated modes away from Γ are imaginary, and are left out."]}}, "minimum_thermal_conductivity": {"method": "Cahill and Pohl's formula, for comparison, with the speeds of sound from Voigt's averages of VASP's r²SCAN+rVV10 elastic constants. For those a learned potential proposed how the ions follow a strain.", "known_error": "It reads high. For about 35 chalcogenides, the value at 300 K was a median 1.3 times the measured one, and 1.1 to 2.1 for eight in ten. Such cells' Young's moduli average about 14% under the measured ones, so the speeds are probably a little low.", "longitudinal_and_transverse_speeds_km_per_s": [2.42, 1.33], "at_300_k_w_per_m_k": 0.27, "at_high_temperature_w_per_m_k": 0.27}, "thermodynamics": {"method": "Our harmonic sums over the same r²SCAN+rVV10 modes of our DFT code, at constant volume.", "known_error": "They weren't checked against measurements. They leave out anharmonicity, expansion, the glass transition and the configurational entropy.", "heat_capacity_j_per_g_k": {"100 K": 0.172, "150 K": 0.193, "200 K": 0.203, "250 K": 0.208, "300 K": 0.211, "400 K": 0.215, "500 K": 0.216, "600 K": 0.217}, "vibrational_entropy_at_300_k_j_per_k_and_mole_of_atoms": 46.6, "zero_point_energy_mev_per_atom": 21.3}, "vibrations": {"method": "Our sums over the same harmonic r²SCAN+rVV10 modes and Allen–Feldman diffusivities of our DFT code, with the cells pooled. A participation ratio is 1 where all atoms share a mode's energy equally.", "known_error": "They weren't checked against measurements. In four cells of various glasses, VASP's wavenumbers agreed within about 5 cm⁻¹ (root mean square). So small a cell describes the lowest band poorly, and overstates a localised mode's participation ratio.", "columns": ["per cent of the modes", "their mean diffusivity in mm²/s", "per cent of the conductivity at 300 K", "their mean participation ratio at Γ", "per cent of the infrared intensity at Γ, by the Born charges of cells 3 and 4"], "by_wavenumber_per_cm": {"0 to 50": [21.6, 0.291, 53.4, 0.46, 7.4], "50 to 100": [30.9, 0.136, 35.5, 0.4, 22.0], "100 to 150": [22.1, 0.041, 7.4, 0.22, 31.6], "150 to 200": [17.1, 0.026, 3.6, 0.18, 13.1], "200 to 250": [0.5, 0.001, 0.0, 0.03, 0.1], "250 to 300": [0.7, 0.001, 0.0, 0.02, 1.6], "300 to 350": [3.7, 0.003, 0.1, 0.02, 9.6], "350 to 400": [2.2, 0.001, 0.0, 0.02, 7.4], "400 to 450": [0.8, 0.001, 0.0, 0.02, 7.0], "450 to 500": [0.3, 0.0, 0.0, 0.02, 0.1]}}, "notes_on_the_results": {"remarks": ["3 of the 6 melts showed Bragg peaks at first, and ended amorphous only when cooled again, faster."]}, "run_times": ["r²SCAN+rVV10 relaxation, perturbation theory and Allen–Feldman sums in our DFT code, 4 runs (99 to 101 atoms): 980 to 3,254 s each on 16 vCPUs (AMD EPYC).", "r²SCAN+rVV10 relaxation, perturbation theory with a field and Allen–Feldman sums in our DFT code, 2 runs (99 to 101 atoms): 1,237 to 3,256 s each on 16 vCPUs (AMD EPYC)."]}